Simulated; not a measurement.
{"formula": "La2RhRuO8", "space_group": "P-1", "property": "Mössbauer parameters", "of": {"nucleus": "99Ru"}, "method": {"name": "r²SCAN", "program": "dft", "known_error": "In our tests its isomer shifts missed 11 measured ones by 0.06 mm/s on average, of a range of 1.9."}, "notes": ["The parameters are for atoms at rest. Velocities are for the γ ray of 89.4 keV. The coupling is eQVzz, for the excited level's tabulated quadrupole moment Q of +231 mb (Stone, IAEA, INDC(NDS)-0833, 2021).", "The hyperfine field rests on the calculated magnetic order, leaves out its orbital and dipolar parts, which can be as large, and isn't given as a value. In our tests on two oxides, with parallel spins, it was 0.9 and 2.9 times the measured one.", "The isomer shift is against Ru metal, from the density at the nucleus by a straight line that is fitted to the measured shifts of 11 sites. Four of those are complex ions, which we calculated in salts of our own choice. We haven't compared this nucleus's calculated couplings with measured ones.", "The gradients are those of the magnetic state, whose order, uneven filling of the orbitals or slight distortion can give a site a gradient or an asymmetry that the structure's symmetry forbids.", "The gradient at Ru depends on how its open d shell is filled, which spin–orbit coupling, left out here, can change. In our tests on four salts of Fe with nearly degenerate d orbitals, the splittings were mostly 1.6 to 3 times too large.", "The remaining notes are on the crystal's structure and ground state.", "The ground state leaves out spin–orbit coupling, which is strong on Rh and Ru, and can change or remove the moments, and with them the order and any gap.", "r²SCAN can choose the wrong magnetic order, or give one to a crystal that really has none."], "caution": "The crystal's structure or ground state is in some doubt; see the notes after the results.", "structure": {"cell": {"a": 5.176, "b": 6.057, "c": 6.039, "alpha": 76.41, "beta": 75.07, "gamma": 69.93}, "sites": [["La", "2i", 0.3846, 0.3479, 0.8037], ["Rh", "1a", 0, 0, 0], ["Ru", "1b", 0, 0, 0.5], ["O", "2i", 0.2081, 0.6704, 0.0316], ["O", "2i", 0.2156, 0.0689, 0.6814], ["O", "2i", 0.2401, 0.6774, 0.5225], ["O", "2i", 0.232, 0.0601, 0.1857]], "relaxed_in": "r²SCAN", "starting_structure": "a calculated one from the Alexandria database"}, "values": {"sites": {"Ru": {"isomer_shift_mm_per_s": 0.09, "quadrupole_coupling_mm_per_s": 1.07, "Vzz_1e21_V_per_m2": 13.8, "asymmetry": 0.79, "Vzz_axis": "at 88° to its shortest bond (to O)", "contact_hyperfine_field_T": null}}}, "ground_state": {"method": "r²SCAN", "program": "dft", "energy_above_hull_meV_per_atom": 91, "magnetic_order": "antiferromagnetic"}, "notes_on_the_results": {"notes": ["At Ru the calculation gives a contact hyperfine field of size 44.3 T.", "By Löwdin's projections, Ru's d orbitals hold 5.91 electrons, and dxy + dx²−y² − (dxz + dyz)/2 − dz² is +0.08, with z along the axis of Vzz. These counts move charge from anions to cations, so they compare only between sites with like neighbours, and to about 0.03 electron. A positive imbalance makes Vzz more positive, but uneven p orbitals, which aren't counted, often outweigh it.", "The remaining notes are on the crystal's structure and ground state.", "In its magnetic order, a distortion shifts atoms by up to 0.02 Å, which is averaged out in the structure that is given.", "Without a U, the gap in r²SCAN of a compound with moments on an open d shell can be several times too narrow."]}, "run_times": {"this_property": ["r²SCAN single point with electric field gradients (48 atoms, 160 k-points, spin-polarised): 5.1 min on 16 vCPUs (AMD EPYC).", "r²SCAN single point (48 atoms, 160 k-points, spin-polarised): 8.3 min on 16 vCPUs (AMD EPYC).", "Together these used 3.6 vCPU-hours."]}}